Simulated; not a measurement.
{"material": "amorphous Si₆₆Y₃₄ oxynitride with 58% N", "family": "silicate glasses and oxynitrides", "design": {"base": "Si", "second": "Y", "second_percent": 34, "third": null, "third_percent": 0, "fourth": null, "fourth_percent": 0, "nitrogen": 58}, "nominal_atomic_percent": {"N": 34.02, "O": 24.63, "Si": 27.29, "Y": 14.06}, "method": "One cell of this glass, which learned potentials quenched from the melt and DFT then relaxed. One cell's values scatter about the glass's. Springs kept the hot anions from pairing. So fast a quench leaves more disorder than a real glass has, and the composition may really crystallise or unmix. VASP then calculated the cells in r²SCAN+rVV10 at one k-point, without spin. A cell counts as relaxed if no force is over 0.15 eV/Å. A learned potential proposes how the ions follow a strain or a field, and directions in which it slides are pinned. That can leave one cell's modulus a fifth too high. The moduli are Voigt's averages, an upper bound. Neighbours are counted within 1.32 times the cation's usual distance to its three nearest anions, and their means are over the cations. The mean bond length averages each kind of bond's median. The formation energy is from the elements' crystals and molecules, whose runs had their own cutoff and k-meshes, with no correction. The electrons' responses are plain r²SCAN's. The spectrum is of independent electrons on a finer mesh, with the empty bands raised by HSE06's shift. Tauc's line is fitted where α is 30,000 to 200,000 per cm, and no gap is given where it ends well below the cells' lowest transitions. The index is at 633 nm, from ε∞ in a finite field, with that spectrum's dispersion.", "check_against_measurements": {"summary": "Against measurements on dense films and bulk glasses of oxides and oxynitrides, this method's mean error, and its root-mean-square error in a change, were: density 1% low and 5% (45 cases); Young's modulus 18% low and 21% (29 cases); index 1% high and 3% (34 cases); dielectric constant κ 3% low and 37% (76 cases); Tauc gap 13% low and 23% (31 cases, and 1 with no value). Over amorphous materials of all sorts, they were 1% high and 2% for 50 bond lengths, and 1% high and 13% for 53 coordination numbers. No formation energy or thermal conductivity was compared.", "properties": {"density": {"bar": "met", "least_change_taken_as_resolved": "12%"}, "Young's modulus": {"bar": "missed, with an error in a change of 21% (23% among films), against a bar of 11% and 64% for predicting no change", "least_change_taken_as_resolved": "26%"}, "refractive index": {"bar": "missed, with an error in a change of 4.1% among films, against a bar of 3.5% and 19% for predicting no change", "least_change_taken_as_resolved": "7%"}, "dielectric constant κ": {"bar": "missed, with an error in a change of 37% (45% among films), against a bar of 15% and 90% for predicting no change", "least_change_taken_as_resolved": "45%"}, "Tauc gap": {"bar": "missed, with an error in a change of 23%, against a bar of 9% and 39% for predicting no change", "least_change_taken_as_resolved": "26%"}, "mean bond length": {"bar": "missed, with an error in a change of 2.7% among films, against a bar of 2% and 22% for predicting no change", "least_change_taken_as_resolved": "4%"}, "mean coordination number": {"bar": "missed, with an error in a change of 13% (15% among films), against a bar of 10% and 69% for predicting no change", "least_change_taken_as_resolved": "17%"}}}, "atoms_in_the_cell": {"N": 34, "O": 24, "Si": 27, "Y": 14}, "density_g_per_cm3": 3.811, "youngs_modulus_gpa": 152.012, "mean_coordination": 4.732, "mean_bond_length_angstrom": 1.984, "formation_energy_ev_per_atom": -2.133, "static_dielectric_constant": 11.287, "refractive_index": 1.992, "tauc_gap_ev": 4.519, "bulk_modulus_gpa": 123.736, "shear_modulus_gpa": 58.681, "electronic_dielectric_constant": 3.849, "hse06_gap_between_levels_at_gamma_ev": 4.28, "failures": [], "structure_from_the_learned_potential": {"cubic_cell_side_angstrom": 10.78, "positions_angstrom": {"N": [[6.281, 5.509, 7.381], [3.896, 4.611, 5.872], [5.673, 4.04, 1.719], [4.452, 3.795, 8.656], [4.077, 1.112, 7.339], [1.452, 5.434, 4.447], [3.074, 9.825, 5.887], [6.929, 0.1, 4.551], [6.084, 6.853, 1.419], [1.552, 7.418, 6.492], [8.827, 6.986, 8.457], [0.07, 2.921, 8.364], [0.91, 7.425, 9.171], [1.654, 1.134, 2.96], [10.688, 2.531, 0.322], [4.073, 5.964, 3.319], [1.999, 3.99, 10.009], [4.258, 1.261, 4.473], [4.704, 7.714, 5.527], [4.163, 8.539, 0.277], [4.175, 5.649, 0.19], [6.024, 7.534, 9.335], [6.487, 1.923, 2.679], [5.31, 10.377, 9.485], [7.089, 5.355, 10.045], [3.554, 8.545, 8.241], [6.456, 9.897, 1.159], [3.259, 5.94, 8.305], [10.167, 5.167, 10.214], [10.126, 4.358, 5.641], [3.816, 1.823, 1.627], [10.082, 6.693, 2.678], [10.745, 4.002, 2.529], [1.779, 1.471, 6.054]], "O": [[0.052, 5.487, 7.572], [2.872, 3.438, 3.545], [0.575, 9.728, 5.29], [9.933, 10.456, 1.225], [6.705, 2.636, 5.265], [10.055, 1.198, 5.573], [9.489, 1.76, 2.897], [8.302, 9.548, 6.59], [1.73, 5.688, 1.76], [0.042, 10.581, 7.722], [2.41, 8.154, 3.944], [5.603, 9.733, 6.978], [7.77, 4.614, 3.381], [8.109, 0.346, 10.044], [6.047, 1.767, 0.017], [8.4, 3.616, 7.459], [7.808, 6.892, 4.557], [10.16, 7.125, 5.353], [9.029, 8.994, 3.654], [6.67, 1.314, 7.953], [1.713, 9.25, 1.167], [4.882, 8.608, 2.999], [1.893, 0.861, 9.835], [8.296, 3.408, 1.261]], "Si": [[3.185, 1.738, 3.24], [4.226, 8.852, 6.667], [0.497, 0.397, 6.275], [5.79, 6.343, 10.547], [9.819, 2.842, 1.739], [5.457, 8.549, 1.444], [4.785, 8.704, 9.461], [5.384, 0.34, 7.933], [3.422, 4.809, 9.589], [0.261, 3.719, 9.878], [5.364, 2.342, 1.404], [4.523, 5.071, 7.337], [2.275, 7.311, 8.061], [3.33, 0.751, 5.898], [6.61, 0.098, 10.542], [7.196, 6.407, 8.598], [10.009, 3.895, 7.281], [6.0, 1.474, 4.321], [0.559, 5.554, 2.893], [3.151, 4.868, 4.442], [10.34, 6.328, 9.009], [4.899, 5.573, 1.866], [9.241, 7.397, 3.959], [4.031, 7.589, 3.988], [1.904, 8.711, 5.418], [7.132, 3.509, 2.48], [0.409, 5.86, 5.8]], "Y": [[7.563, 4.74, 5.564], [10.374, 0.529, 10.052], [3.132, 10.704, 0.438], [2.143, 7.326, 0.413], [8.642, 5.66, 1.055], [0.425, 2.7, 4.386], [8.11, 10.759, 2.532], [9.993, 8.551, 7.213], [2.443, 2.319, 8.269], [1.922, 3.338, 1.357], [6.83, 8.784, 5.203], [6.639, 3.375, 8.906], [8.045, 0.938, 6.301], [0.509, 9.975, 2.745]]}}, "structure_relaxed_by_dft": {"cubic_cell_side_angstrom": 10.765, "positions_angstrom": {"N": [[6.271, 5.514, 7.349], [3.885, 4.58, 5.865], [5.668, 4.041, 1.725], [4.471, 3.795, 8.651], [4.084, 1.121, 7.326], [1.446, 5.425, 4.442], [3.058, 9.817, 5.883], [6.923, 0.094, 4.544], [6.077, 6.849, 1.416], [1.549, 7.404, 6.475], [8.813, 6.985, 8.432], [0.079, 2.91, 8.338], [0.899, 7.432, 9.145], [1.65, 1.11, 2.95], [10.669, 2.526, 0.31], [4.061, 5.953, 3.32], [1.995, 3.986, 9.989], [4.259, 1.259, 4.462], [4.698, 7.721, 5.505], [4.15, 8.519, 0.269], [4.175, 5.631, 0.193], [6.012, 7.526, 9.313], [6.484, 1.91, 2.665], [5.305, 10.36, 9.469], [7.093, 5.36, 10.023], [3.539, 8.541, 8.221], [6.425, 9.887, 1.163], [3.249, 5.927, 8.292], [10.153, 5.16, 10.193], [10.106, 4.367, 5.634], [3.801, 1.837, 1.629], [10.087, 6.695, 2.675], [10.714, 4.0, 2.518], [1.785, 1.479, 6.041]], "O": [[0.063, 5.483, 7.561], [2.843, 3.427, 3.545], [0.563, 9.722, 5.292], [9.925, 10.406, 1.227], [6.699, 2.639, 5.253], [10.039, 1.211, 5.573], [9.468, 1.758, 2.883], [8.299, 9.542, 6.59], [1.739, 5.661, 1.758], [0.048, 10.578, 7.724], [2.387, 8.145, 3.929], [5.598, 9.726, 6.968], [7.786, 4.604, 3.362], [8.099, 0.378, 10.092], [6.018, 1.772, 0.008], [8.393, 3.608, 7.47], [7.795, 6.873, 4.54], [10.145, 7.127, 5.34], [9.014, 8.986, 3.653], [6.677, 1.31, 7.957], [1.69, 9.2, 1.187], [4.842, 8.601, 2.975], [1.914, 0.851, 9.857], [8.278, 3.399, 1.228]], "Si": [[3.175, 1.737, 3.243], [4.22, 8.848, 6.653], [0.503, 0.41, 6.273], [5.784, 6.333, 10.527], [9.799, 2.839, 1.72], [5.44, 8.531, 1.434], [4.769, 8.691, 9.44], [5.383, 0.344, 7.927], [3.423, 4.798, 9.575], [0.258, 3.712, 9.85], [5.349, 2.349, 1.405], [4.529, 5.054, 7.326], [2.272, 7.304, 8.049], [3.336, 0.754, 5.887], [6.581, 0.108, 10.536], [7.183, 6.402, 8.571], [9.998, 3.89, 7.265], [5.997, 1.469, 4.311], [0.563, 5.54, 2.888], [3.137, 4.856, 4.439], [10.319, 6.329, 8.99], [4.888, 5.566, 1.864], [9.231, 7.388, 3.95], [4.013, 7.581, 3.977], [1.896, 8.702, 5.409], [7.129, 3.495, 2.471], [0.414, 5.863, 5.799]], "Y": [[7.563, 4.729, 5.552], [10.379, 0.501, 10.052], [3.112, 10.668, 0.509], [2.135, 7.294, 0.408], [8.624, 5.666, 1.062], [0.407, 2.696, 4.373], [8.1, 10.741, 2.507], [9.997, 8.548, 7.196], [2.451, 2.301, 8.273], [1.916, 3.323, 1.34], [6.831, 8.768, 5.202], [6.663, 3.348, 8.935], [8.041, 0.941, 6.305], [0.497, 9.928, 2.765]]}}, "run_times": ["melt and quench on the learned potential PET-MAD-S 1.6 (with VASP's single points, to correct its pressure), 6 runs (99 to 102 atoms): 5,504 to 9,431 s each on 4 vCPUs (AMD EPYC).", "r²SCAN+rVV10 relaxation in VASP, 6 runs (99 to 102 atoms): 319 to 901 s each on 16 vCPUs (AMD EPYC).", "r²SCAN response to a field in VASP, 4 runs (99 to 102 atoms): 713 to 2,649 s each on 16 vCPUs (AMD EPYC, Intel Xeon).", "r²SCAN+rVV10 force constants in VASP, 4 runs (99 to 102 atoms): 478 to 665 s each on 16 vCPUs (AMD EPYC).", "r²SCAN+rVV10 elastic constants in VASP, 6 runs (99 to 102 atoms): 788 to 1,939 s each on 16 vCPUs (AMD EPYC).", "HSE06 levels in VASP, 4 runs (99 to 102 atoms): 165 to 353 s each on 16 vCPUs (AMD EPYC).", "r²SCAN optical spectrum in VASP, 4 runs (99 to 102 atoms): 395 to 830 s each on 16 vCPUs (AMD EPYC, Intel Xeon)."]}